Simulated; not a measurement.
{"formula": "WO3", "space_group": "P2_1/c", "property": "point defect", "of": {"defect": "Ta on W's site"}, "method": {"name": "DD-RSH-CAM supercell at one k-point, with the atoms relaxed from where r²SCAN left them after a search in PBEsol, and corrected for its size, with r²SCAN's changes of energy in a larger supercell of 160 atoms", "program": "VASP 6.6.1, with our DFT code for the band gap and the permittivities, and pydefect 0.10.1 for the correction", "known_error": "Four deep acceptors' levels were 0.4 to 1.2 eV deeper than measured; those tests had no larger supercell and no relaxation in the hybrid."}, "notes": ["Charges from +3 to −1 were calculated, in a supercell of 64 atoms whose images lie 10.4 Å apart. There, at one mean-value k-point, away from Γ, VASP relaxed 54 defect structures with PBEsol, and then, with r²SCAN, the best at each charge that the defect held. A relaxation stops, often at its first step in the second functional, once it is predicted to gain under 4 meV more in the first or 8 meV in the second, and that gain is counted. One that runs out of steps may have up to 50 meV left. The size correction (after Kumagai and Oba) uses a static permittivity of 10 to 60 by axis.", "VASP then relaxed the perfect cell and six of the defect's structures in DD-RSH-CAM, on the same lattice. The perfect cell's atoms moved by up to 0.13 Å, which gained 0.68 eV, and the defect's structures were given the same moves beforehand. The valence-band top is the perfect cell's highest level, moved by r²SCAN's step from its k-point to the true top. The gap of 3.98 eV is DD-RSH-CAM's by our DFT code on r²SCAN's structure, plus the 0.04 eV by which relaxing widened it at the cell's k-point. These values leave out spin–orbit coupling, which narrows the ground state's gap by 0.02 eV. DD-RSH-CAM's share of exact exchange falls from 100% at short range to 19% at long range, which is the inverse of the crystal's electronic permittivity, and is half way between at 0.4 Å. Where a band edge is made of d levels whose shell isn't full, DD-RSH-CAM's gap can be far too wide: by 1 to 3 eV in the monoxides from MnO to NiO (Liu et al., 2020, J. Phys.: Condens. Matter 32, 015502). In our tests it is 0.7 eV too wide in TiO₂, whose shell is empty, and in LiCoO₂, whose cobalt has no moment, it is 6.5 eV where HSE06 gives 4.2.", "Where Ta has a partly filled d or f shell, its levels are less sure, since its starting structures and spins are r²SCAN's, and a hybrid too can misplace such a shell.", "Only the nearest neighbours are listed, so longer bonds may be left out.", "The remaining notes are on the crystal's structure and ground state.", "The gap in r²SCAN is typically 20 to 30% too narrow, by our tests."], "caution": "Some of these results are doubtful; see the notes after them.", "values": {"host_band_gap_eV": 3.98, "stable_charges": null, "transition_levels": [{"charges": "+2/-1", "above_valence_band_eV": null, "below_conduction_band_eV": null}]}, "structure": {"cell": {"a": 5.285, "b": 5.193, "c": 7.742, "beta": 91.37}, "sites": [["W", "4e", 0.2458, 0.2351, 0.2139], ["O", "4e", 0.0395, 0.5372, 0.2827], ["O", "4e", 0.2482, 0.1849, 0.4941], ["O", "4e", 0.4687, 0.5315, 0.7173]], "relaxed_in": "r²SCAN", "starting_structure": "a calculated one from the Materials Project"}, "ground_state": {"method": "r²SCAN", "program": "our DFT code", "energy_above_hull_meV_per_atom": 0, "magnetic_order": "none"}, "notes_on_the_results": {"notes": ["The study in r²SCAN has these doubts. The closed shell at a charge of +1 came out unstable beside a stable open one, from whose structure it wasn't started. So a lower form or spin of it may have been missed, and its energy and levels aren't settled. The hybrid started only from its structures, so a level beside a charge of +1 isn't settled here either.", "With r²SCAN, VASP also relaxed the states that are stable or nearly so in a larger supercell, of 160 atoms whose images lie 13.9 Å apart, and corrected them likewise. That changed their energies by −0.11 eV at +2, +0.01 eV at +1, −0.02 eV at 0 and +0.04 eV at −1. DD-RSH-CAM wasn't run in that cell, and its energies at those charges are given the same changes.", "As the Fermi level rises through the gap, the defect's charge seems to go from +2 to −1. (+2/−1) isn't settled, and came out 1.71 eV above the valence-band top and 2.27 eV below the conduction-band bottom. It takes more than one electron at once (negative U), and there the charge +1 lies 0.38 eV higher and 0 lies 0.11 eV higher.", "Counting from the valence-band top, the study from r²SCAN's energies, in HSE06's gap of 3.1 eV, has (+2/−1) at 0.94 eV. That puts (+2/−1) 2.15 eV below HSE06's conduction-band bottom. Not all of that study's levels are settled.", "At a charge of −1, it has 5 O at 1.80 to 2.03 Å, where W had 5 O at 1.73 to 1.99 Å. At a charge of +2, with one unpaired electron and 90% of the atoms' spin on two O, it has 6 O at 1.82 to 2.13 Å, where W had 5 O at 1.73 to 1.99 Å, and lies 0.5 Å off the site, and one O atom has moved 1.4 Å off its site.", "At a charge of +3 the run of a structure that isn't among the stable ones in r²SCAN didn't finish soundly, and is left out.", "The defect's own relaxation in DD-RSH-CAM gained 0.18 eV at +2, 0.18 eV at +1, 0.16 eV at 0 and 0.02 eV at −1.", "The following capture's numbers are only for information, and aren't settled, since one of its two states isn't counted as stable. At a charge of 0 the defect can capture an electron from the conduction-band bottom, which frees 2.38 eV. The atoms then move, by 4.2 amu^½ Å in mass-weighted distance, and give 1.79 eV to phonons, so the emission peaks at 0.59 eV. Of that relaxation, 0.36 eV is the correction for the cell's size, mostly for the ions' polarisation beyond it. The motion and its forces are only those within the cell. By the forces that set off that motion, the phonons' mean energy is 54 meV, and so the Huang–Rhys factor is 33. That makes the band 0.73 eV wide at half its height in the cold, and 0.83 eV at 300 K. The two states' parabolas cross 0.05 eV up, which is the classical barrier to capture without light. Any error in DD-RSH-CAM's gap passes into these energies. This capture is at the level (0/−1), 1.60 eV above the valence-band top and 2.38 eV below the conduction-band bottom. That isn't among the levels above, since the state at a charge of 0 misses being stable by 0.11 eV where it comes nearest. In that state, with one unpaired electron and 73% of the atoms' spin on one O, it has 6 O at 1.85 to 2.04 Å, where W had 6 O at 1.73 to 2.18 Å."]}, "run_times": {"this_property": ["Our DFT code, r²SCAN DFPT permittivity and Born charges with their ground state (16 atoms, 72 k-points, further k-points of its own for the field's response): 39 s on 16 vCPUs (Intel Xeon).", "Our DFT code, RPA@r²SCAN dielectric matrix at one q-point with its ground state (16 atoms, 4 k-points, 886 empty bands, 150 eV screening cutoff): 13 s on 16 vCPUs (AMD EPYC).", "Our DFT code, DD-RSH-CAM single point (16 atoms, 48 k-points): 74 s on 16 vCPUs (Intel Xeon).", "Our DFT code, DD-RSH-CAM's screened stand-in single point with band energies (16 atoms, 48 k-points, bands at 4 k-points): 93 s on 16 vCPUs (AMD EPYC).", "Our DFT code, r²SCAN single point (16 atoms, 48 k-points): 5 s on 4 vCPUs (AMD EPYC).", "Our DFT code, HSE06 single point with band energies (16 atoms, 48 k-points, bands at 4 k-points): 72 s on 16 vCPUs (Intel Xeon).", "Our DFT code, r²SCAN single point with band energies (16 atoms, 96 k-points, bands at 4 k-points): 7 s on 4 vCPUs (AMD EPYC).", "Our DFT code, r²SCAN DFPT Γ-point phonons, permittivity and Born charges with their ground state (16 atoms, 72 k-points, further k-points of its own for the field's response): 84 s on 16 vCPUs (Intel Xeon).", "pydefect, finite-size charge corrections, 72 runs: 1 to 3 s each on 4 vCPUs, summing to 2.5 min.", "Its runs, timed or not, include those on the perfect crystal, and the semilocal search for the defect's structures."]}}